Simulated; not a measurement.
{"formula": "PaNI", "space_group": "R-3m", "property": "magnetic ground state among collinear orders", "method": {"name": "r²SCAN+rVV10", "program": "dft", "known_error": "On compounds of Ce, Yb and the actinides in our tests, it told rightly whether a magnet has a net moment or is an antiferromagnet in 29 of 41, and gave moments to 30 of 43 that have no magnetic order. Its competing phases and elements may have used any of our builds. Put on one zero, their energies agreed within 0.13 meV per atom in nine of ten, but about one magnetic run in fifty ended in another state."}, "notes": ["The moments are spins alone, and a site's is that within a sphere whose radius is about 0.4 of its atom's shortest bond.", "The values with spin–orbit coupling rest on a further run, with no atom moved and the spins started along c. All the others leave it out.", "Few compounds of Pa have been made, so a missing competing phase is likelier than usual.", "A partly filled 5f shell has several states in r²SCAN, and a calculation can end in one that is up to 0.1 eV per atom above the lowest, with another gap and another ranking of the magnetic orders.", "The moments on protactinium are the spins alone, without the orbital moment, which opposes the spin and is usually as large or larger. The real moments on protactinium, and their order, may be quite different, or they may vanish.", "r²SCAN puts the filled 5f levels of protactinium too high and the empty ones too low, so the real gap may be much wider than r²SCAN's, as it was by 1.5 to 2 eV in our tests of three dioxides."], "caution": "Some of these results are doubtful; see the notes after them.", "values": {"magnetic_order": "antiferromagnetic", "kind_of_order_is_decided_in_this_method": true, "net_moment_μB_per_formula_unit": 0.0, "site_moments_μB": {"Pa": [0.45, -0.45]}, "with_spin_orbit": {"sizes_of_spin_moments_μB": {"Pa": 0.41}}, "without_it_on_the_same_k_points": {"sizes_of_spin_moments_μB": {"Pa": 0.45}}, "list_of_orders": [{"order": "the ground state's order (spins opposed in all of the Pa–Pa pairs at 3.52 Å and all at 8.41 Å)", "energy_meV_per_magnetic_atom": -43}, {"order": "spins opposed in all of the Pa–Pa pairs at 3.52 Å and none at 8.41 Å", "energy_meV_per_magnetic_atom": -42}, {"order": "no moments", "energy_meV_per_magnetic_atom": 0}]}, "structure": {"cell": {"a": 3.933, "c": 32.707}, "sites": [["Pa", "6c", 0, 0, 0.2088], ["N", "6c", 0, 0, 0.1403], ["I", "6c", 0, 0, 0.3867]], "relaxed_in": "r²SCAN+rVV10", "starting_structure": "a calculated one, made by putting other elements into a structure from the Materials Project or the Crystallography Open Database and relaxing it with the learned potential PET-OMat"}, "ground_state": {"method": "r²SCAN+rVV10", "program": "dft", "energy_above_hull_meV_per_atom": 0}, "notes_on_the_results": {"notes": ["By their coarse meshes of k-points, the list's energies can be several meV off.", "Spins are opposed in all of the Pa–Pa pairs at 3.57 Å and in none at 3.93 Å. The spins form alternating (001) layers, 2.8 to 8.1 Å apart.", "This is the lowest state found from 11 collinear starts. The list's distances and energies, per Pa, are from rougher runs with fewer k-points, on the structure relaxed from parallel spins. With the two compared states relaxed and with the full k-points, this state lies 54 meV per Pa below the state without moments."]}}